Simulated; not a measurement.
{"formula": "Ca6In2NSe", "space_group": "Fm-3m", "property": "Bader charges", "method": {"name": "r²SCAN+rVV10, with Bader's analysis of the density", "program": "our DFT code", "known_error": "In our tests on over 100 crystals, our DFT code's and VASP's mean charges of an element differed by 0.01 e in the median, and by about 0.3 e at most, in perchlorates, where our DFT code's match a calculation with all the electrons."}, "notes": ["A Bader charge is not an oxidation state: in a salt it's usually smaller, and in an alloy it also counts how the atoms share the space.", "Our own script averages the atoms' charges, and gives any maximum of the density on a bond between two like atoms of a non-metal or metalloid to those atoms.", "The remaining notes are on the crystal's structure and ground state.", "r²SCAN+rVV10 can choose the wrong magnetic order, or give one to a crystal that really has none."], "caution": "The crystal's structure or ground state is in some doubt; see the notes after the results.", "structure": {"cell": {"a": 10.367}, "sites": [["Ca", "24e", 0.2307, 0, 0], ["In", "8c", 0.25, 0.25, 0.25], ["N", "4a", 0, 0, 0], ["Se", "4b", 0.5, 0.5, 0.5]], "relaxed_in": "r²SCAN+rVV10", "starting_structure": "a calculated one from the Alexandria database"}, "values": {"mean_charges_e": {"Ca": 1.34, "In": -2.16, "N": -2.09, "Se": -1.63}, "mean_basin_volumes_Å3": {"Ca": 16.1, "In": 63.0, "N": 20.2, "Se": 35.7}}, "ground_state": {"method": "r²SCAN+rVV10", "program": "our DFT code", "energy_above_hull_meV_per_atom": 86, "magnetic_order": "antiferromagnetic"}, "notes_on_the_results": {"notes": ["The remaining notes are on the crystal's structure and ground state.", "In its magnetic order, a distortion strains the crystal by up to 0.4% and shifts atoms by up to 0.01 Å, which is averaged out in the structure that is given.", "In r²SCAN+rVV10, a gap as narrow as this crystal's is often half the real one, or less."]}, "run_times": {"this_property": ["Our DFT code, r²SCAN+rVV10 single point with Bader charges (20 atoms, 108 k-points, spin-polarised): 51 s on 16 vCPUs (AMD EPYC)."]}}